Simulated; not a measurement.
{"formula": "Cs4V2O7", "space_group": "C2/m", "property": "spin–orbit splittings at the band edges", "method": {"name": "r²SCAN with spin–orbit coupling", "program": "dft", "known_error": "In our tests on 11 semiconductors with no atom heavier than tellurium, r²SCAN's split-off energies were typically 5% under the measured ones (in Carrier and Wei, arXiv:cond-mat/0403409), while its gaps are usually too narrow, and its spin splittings have had only one test against measurement (Sakano et al., arXiv:1205.3005)."}, "notes": ["The bands, and so the gap, were made self-consistent with spin–orbit coupling, with no atom moved.", "The crystal has an inversion, which with time reversal keeps every level twofold, so no band's spins are split.", "The remaining notes are on the crystal's structure and ground state.", "In a chromate or an alkali metal's vanadate, the gap in r²SCAN can be too wide, as four were by 15 to 23% in our tests."], "structure": {"cell": {"a": 11.072, "b": 6.737, "c": 7.838, "beta": 103.97}, "sites": [["Cs", "2a", 0, 0, 0], ["Cs", "2c", 0, 0, 0.5], ["Cs", "4i", 0.3266, 0, 0.2986], ["V", "4i", 0.3702, 0, 0.8056], ["O", "2b", 0, 0.5, 0], ["O", "4i", 0.232, 0, 0.8589], ["O", "8j", 0.1158, 0.2958, 0.3127]], "relaxed_in": "r²SCAN", "starting_structure": "a calculated one, made by putting other elements into a structure from the Materials Project or the Crystallography Open Database and relaxing it with the learned potential PET-OMat"}, "values": {"r²SCAN_gap_without_the_coupling_eV": 3.95, "r²SCAN_gap_with_the_coupling_eV": 3.95, "valence_top_at": "Γ", "conduction_bottom_at": "Γ", "valence_spin_splitting_meV": 0, "valence_spin_splitting_coefficient_α_eV_Å": 0, "conduction_spin_splitting_meV": 0, "conduction_spin_splitting_coefficient_α_eV_Å": 0}, "ground_state": {"method": "r²SCAN", "program": "dft", "energy_above_hull_meV_per_atom": 0, "magnetic_order": "none"}, "notes_on_the_results": {"notes": ["Without the coupling, neither edge is a threefold level that lies clear of the other bands, so no split-off energy is given."]}, "run_times": {"this_property": ["r²SCAN+SOC single point with band energies (13 atoms, 36 k-points, with a search for the band edges over many further k-points): 11 s on 16 vCPUs (AMD EPYC)."]}}